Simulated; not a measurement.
{"title": "On α-AlF₃(11-20), one Al atom takes 1 I in exchange for the surface's halide", "sort": "ligand exchange", "process": "A model of a step in thermal atomic layer etching. Materials and reagents are varied systematically, so this pair needn't be a known or workable etch.", "surface": "α-AlF₃(11-20). The reacting atom is one of the top Al atoms, chosen for its low coordination. It starts with 5 F as neighbours, of which 1 F is terminal.", "notation": "Each energy is that of its equation's right side less the left, so it's negative where energy is released. What isn't in square brackets is a gas.", "series": [{"series": "On fluorides and fluorinated surfaces, a metal atom takes 1 I in exchange for the surface's halide", "what_changes": "the surface", "here": "α-AlF₃(11-20)"}, {"series": "On surfaces of AlF₃, a metal atom takes 1 I in exchange for the surface's halide", "what_changes": "the face or the site", "here": "α-AlF₃(11-20)"}, {"series": "On α-AlF₃(11-20), one Al atom takes 1 of an anionic ligand in exchange for the surface's halide", "what_changes": "the ligand", "here": "I"}, {"series": "On α-AlF₃(11-20), one Al atom takes one I after another", "what_changes": "their number", "here": 1}], "method": {"slab": "The slab was cut from the crystal, at r²SCAN+rVV10's lattice, as a stoichiometric and nonpolar one whose ending the learned potential PET-MAD chose. Both its sides were relaxed in r²SCAN+rVV10 before its lowest atoms were held. For this record DFT relaxed all but the 20 held atoms of the slab's 128 (Al₃₂F₉₆), in a periodic cell of 11.85 by 12.49 Å at 69° (1.39 nm²) that is 30 Å high.", "dft": "Plane-wave PAW DFT in our DFT code, with a cutoff of 570 eV (around which the plane waves fade out), the Γ point alone, Gaussian smearing of 0.02 eV and a dipole correction. Each gas is one molecule in a box, at the same cutoff. Structures were converged on r²SCAN+rVV10's own forces, to 0.03 eV/Å unless a doubt says otherwise, by our optimiser, in which a learned potential only chooses the next point. Each energy is then a single point with a search for lower electronic states, magnetic ones included. The values in HSE06-D3(BJ), rev-vdW-DF2, RPBE and ωB97M-V are such single points on r²SCAN+rVV10's structures, and not those methods' own minima or saddles. RPBE has no dispersion term, so can put a state that dispersion binds, as it does a large adsorbed molecule, far too high.", "search": "Each changed surface was searched with the potential PET-MAD-S 1.6, learned from r²SCAN without spin, with D3(BJ) added, in 144 to 480 relaxations from random starts, short hot dynamics, ligands placed anew and hops of anions. Only forms in which every ligand is whole and bonded to the reacting atom, and no other metal atom has moved by over 1.6 Å, were counted. Those counts include a deeper search, from new starts and with more moves of anions, for the surface without its Al atom and 3 F. The vacancy was also searched without the limit on moves. Molecules' shapes and spins were searched with the learned potential OrbMol-v2. DFT relaxed the lowest one or few of each, and its own lowest is given. A lower form may exist.", "crystal": "The bulk crystal is AlF₃ in the space group R-3c, relaxed in r²SCAN+rVV10, with a 5×5×5 mesh of k-points."}, "known_errors": ["This sort missed our check against the temperatures at which chlorosilanes and TiCl₄ begin to etch fluoride powders, which tests only an order. Over 17 cases, the energy of an atom's whole removal from one flat face in r²SCAN+rVV10 put 28 of 38 like pairs (74%) in the measured order, where the mark was 75% and chance gives 50%. Those cases rest on seven slabs, and no other ligand or sort of surface was tested.", "A search with twice the effort and another seed led DFT to a form of one of the changed surfaces over 0.1 eV lower in 11 of 46 repeated cases (by up to 1.33 eV). Those repeats were made without any deeper search. On halides, slabs with 1.5 to 2.1 times the atoms changed 12 cases' energies by 0.076 eV on average (2.1% of their mean size), and by at most 0.22. VASP, on the same structures and where it found the same total moments, changed 26 cases' energies by 0.035 eV on average (1.3% of their mean size), and by at most 0.18. A finer k-mesh changed 24 cases' energies by 0.007 eV on average (0.2% of their mean size), and by at most 0.08.", "With two or more ligands on the atom, one search alone can miss a far lower form. ", "Molecules and crystals passed our check of the changes between like cases, against measured or tabulated enthalpies, which include the vibrations that these energies lack. r²SCAN+rVV10's mean errors, with their shares of the enthalpies' mean size, were 0.17 eV (5%) for 19 sublimations of halides, 0.10 eV (9%) for 13 gaseous dimers and adducts, 0.31 eV (33%) for 9 gas reactions that each exchange two to four F for Cl (half of it from InF₃ alone) and 0.33 eV (35%) for 4 reactions that form gaseous acetylacetonates. In the first two groups its values mostly lie above the enthalpies. On r²SCAN+rVV10's structures the four shares were 4, 8, 50 and 52% in HSE06-D3(BJ); 11, 10, 39 and 46% in rev-vdW-DF2; 43, 42, 41 and 53% in RPBE; 4, 5, 35 and 24% in ωB97M-V.", "Energies are electronic ones, extrapolated to no smearing, with no zero-point, thermal or entropy terms and no spin–orbit coupling. They hold for this slab and coverage, and the slab's size wasn't varied for this case.", "These are differences between minima. No barrier was calculated, nor any decomposition of the ligands, and each gas is the one written molecule, though some would condense or form larger ones."], "values": [{"quantity": "energy to take up the last ligand from its acid", "definition": "[the starting surface] + HI → [the surface with 1 I on its Al atom and 1 F fewer] + HF", "eV": {"r²SCAN+rVV10": 0.36, "HSE06-D3(BJ)": 0.18, "rev-vdW-DF2": 0.38, "RPBE": 0.57, "ωB97M-V": 0.31}, "agreement": "The 4 methods with dispersion agree on the sign, and span 0.20 eV, or 56% of r²SCAN+rVV10's value. RPBE, without dispersion, has the same sign as r²SCAN+rVV10."}, {"quantity": "energy for the atom to leave with its ligands", "definition": "[the surface with 1 I on its Al atom and 1 F fewer] → [the surface without its Al atom and 3 F] + AlF₂I", "eV": {"r²SCAN+rVV10": 4.24, "HSE06-D3(BJ)": 3.94, "rev-vdW-DF2": 3.49, "RPBE": 1.94, "ωB97M-V": 4.07}, "agreement": "The 4 methods with dispersion agree on the sign, and span 0.75 eV, or 18% of r²SCAN+rVV10's value. RPBE, without dispersion, has the same sign as r²SCAN+rVV10."}, {"quantity": "energy for the atom to leave as its plain halide", "definition": "[the starting surface] → [the surface without its Al atom and 3 F] + AlF₃", "eV": {"r²SCAN+rVV10": 4.28, "HSE06-D3(BJ)": 3.91, "rev-vdW-DF2": 3.52, "RPBE": 2.24, "ωB97M-V": 4.06}, "agreement": "The 4 methods with dispersion agree on the sign, and span 0.76 eV, or 18% of r²SCAN+rVV10's value. RPBE, without dispersion, has the same sign as r²SCAN+rVV10."}, {"quantity": "energy of the whole removal from this site", "definition": "[the starting surface] + HI → [the surface without its Al atom and 3 F] + AlF₂I + HF", "eV": {"r²SCAN+rVV10": 4.6, "HSE06-D3(BJ)": 4.12, "rev-vdW-DF2": 3.87, "RPBE": 2.51, "ωB97M-V": 4.38}, "agreement": "The 4 methods with dispersion agree on the sign, and span 0.73 eV, or 16% of r²SCAN+rVV10's value. RPBE, without dispersion, has the same sign as r²SCAN+rVV10."}, {"quantity": "energy of the vacancy's healing", "definition": "[the surface without its Al atom and 3 F] → [the surface without its Al atom and 3 F, with its other metal atoms free to change sites]", "eV": {"HSE06-D3(BJ)": -0.85, "rev-vdW-DF2": -0.84, "RPBE": -0.67, "ωB97M-V": -0.92}}, {"quantity": "energy of the whole removal from the bulk crystal", "definition": "[one Al atom's share of the bulk crystal] + HI → AlF₂I + HF", "eV": {"r²SCAN+rVV10": 3.75, "HSE06-D3(BJ)": 3.35, "rev-vdW-DF2": 3.18, "RPBE": 2.09, "ωB97M-V": 3.58}, "agreement": "The 4 methods with dispersion agree on the sign, and span 0.57 eV, or 15% of r²SCAN+rVV10's value. RPBE, without dispersion, has the same sign as r²SCAN+rVV10."}, {"quantity": "dimerisation energy of the product", "definition": "2 AlF₂I → (AlF₂I)₂", "eV": {"r²SCAN+rVV10": -2.11, "HSE06-D3(BJ)": -1.97, "rev-vdW-DF2": -1.79, "RPBE": -1.44, "ωB97M-V": -2.0}, "agreement": "The 4 methods with dispersion agree on the sign, and span 0.32 eV, or 15% of r²SCAN+rVV10's value. RPBE, without dispersion, has the same sign as r²SCAN+rVV10."}, {"quantity": "energy to take up the last ligand from another reagent", "definition": "[the starting surface] + SiI₄ → [the surface with 1 I on its Al atom and 1 F fewer] + SiFI₃", "eV": {"r²SCAN+rVV10": -0.21, "HSE06-D3(BJ)": -0.19, "rev-vdW-DF2": -0.12, "RPBE": 0.09, "ωB97M-V": -0.27}, "agreement": "The 4 methods with dispersion agree on the sign, and span 0.15 eV, or 71% of r²SCAN+rVV10's value. RPBE, without dispersion, has the opposite sign to r²SCAN+rVV10."}, {"quantity": "energy of the whole removal from this site by that reagent", "definition": "[the starting surface] + SiI₄ → [the surface without its Al atom and 3 F] + AlF₂I + SiFI₃", "eV": {"r²SCAN+rVV10": 4.03, "HSE06-D3(BJ)": 3.75, "rev-vdW-DF2": 3.37, "RPBE": 2.03, "ωB97M-V": 3.8}, "agreement": "The 4 methods with dispersion agree on the sign, and span 0.66 eV, or 16% of r²SCAN+rVV10's value. RPBE, without dispersion, has the same sign as r²SCAN+rVV10."}], "notes": ["The energies of leaving and removal are to the vacancy at the atom's own site. Adding the energy of healing gives them once its neighbours have moved."], "states": {"about": "All of these are r²SCAN+rVV10's, unless a key names another method. An atom's number is its place in the cell, and a bonded neighbour is any atom within about 1.3 times the sum of the covalent radii. A slab's gap and edges are those of the whole thin slab at its k-points, surface states and underside included, so they aren't the material's own. Where a molecule has no bound empty level, its LUMO is a state of its box. The dipole is the whole cell's, and is positive where its positive end is on top. Numbers differ from state to state. Positions are those of the reacting atom, its ligands and their bonded neighbours, or of the atoms around a vacancy, with the vacuum along +z.", "each": [{"state": "the starting surface", "formula": "Al₃₂F₉₆", "bonded_neighbours_Å": {"Al32": "F117 1.64, F90 1.76, F87 1.79, F86 1.81, F102 1.83"}, "bonds_that_tie_it_to_the_surface_Å": {"Al32": [1.76, 1.79, 1.81, 1.83]}, "bader_charges_e": {"Al32": 2.65}, "gap_eV": {"r²SCAN+rVV10": 7.12, "HSE06-D3(BJ)": 8.54}, "band_edges_from_the_vacuum_eV": {"r²SCAN+rVV10": {"highest_filled": -10.54, "lowest_empty": -3.43}, "HSE06-D3(BJ)": {"highest_filled": -11.74, "lowest_empty": -3.2}}, "dipole_e_Å": 0.0, "positions_Å": "Al32 2.21 5.83 14.37; F86 1.20 7.26 14.83; F87 0.74 5.15 13.60; F90 2.78 6.72 12.96; F102 3.07 4.34 13.75; F117 3.17 5.92 15.69"}, {"state": "the surface with 1 I on its Al atom and 1 F fewer", "formula": "Al₃₂IF₉₅", "other_starts_relaxed_by_dft_lie_higher_by_eV": [0.0], "bonded_neighbours_Å": {"Al32": "F90 1.77, F87 1.80, F86 1.80, F116 1.83, I128 2.50"}, "bonds_that_tie_it_to_the_surface_Å": {"Al32": [1.77, 1.8, 1.8, 1.83]}, "ligands'_bonds_to_metal_atoms_Å": ["I: I128–Al32 2.50"], "rise_from_its_starting_place_Å": 0.0, "bader_charges_e": {"Al32": 2.56, "I128": -0.69}, "gap_eV": {"r²SCAN+rVV10": 4.72, "HSE06-D3(BJ)": 5.41}, "band_edges_from_the_vacuum_eV": {"r²SCAN+rVV10": {"highest_filled": -7.97, "lowest_empty": -3.25}, "HSE06-D3(BJ)": {"highest_filled": -8.43, "lowest_empty": -3.02}}, "dipole_e_Å": 0.14, "positions_Å": "Al32 2.21 5.83 14.37; F86 1.22 7.26 14.83; F87 0.73 5.16 13.59; F90 2.77 6.72 12.95; F116 3.03 4.32 13.73; I128 3.78 5.94 16.32"}, {"state": "HI", "formula": "HI", "bonded_neighbours_Å": {"H1": "I2 1.61"}, "bader_charges_e": {"H1": -0.06, "I2": 0.06}}, {"state": "HF", "formula": "HF", "bonded_neighbours_Å": {"H1": "F2 0.92"}, "bader_charges_e": {"H1": 0.72, "F2": -0.72}}, {"state": "the surface without its Al atom and 3 F", "formula": "Al₃₁F₉₃", "other_starts_relaxed_by_dft_lie_higher_by_eV": [0.06, 0.1, 0.26, 0.53], "bonded_neighbours_Å": {"F113": "Al21 1.68", "F85": "Al16 1.67", "Al21": "F113 1.68, F88 1.82, F90 1.83, F87 1.83, F101 1.85, F89 1.87", "Al30": "F112 1.61, F73 1.71, F83 1.71, F108 1.75", "Al24": "F116 1.61, F106 1.71, F98 1.71, F104 1.71"}, "gap_eV": {"r²SCAN+rVV10": 6.67, "HSE06-D3(BJ)": 8.06}, "dipole_e_Å": 0.44, "positions_Å": "Al21 15.94 7.26 12.10; Al24 15.96 2.72 14.42; Al30 12.26 8.63 14.19; F85 12.39 5.20 13.55; F113 14.55 6.82 12.94"}, {"state": "AlF₂I", "formula": "AlIF₂", "bonded_neighbours_Å": {"Al1": "F3 1.63, F2 1.63, I4 2.43"}, "bader_charges_e": {"Al1": 2.48, "F2": -0.87, "F3": -0.87, "I4": -0.73}, "homo_lumo_gap_eV": {"r²SCAN+rVV10": 5.48, "HSE06-D3(BJ)": 5.95}, "positions_Å": "Al1 8.23 8.11 7.44; F2 9.34 8.62 6.36; F3 6.66 8.11 7.00; I4 8.90 7.37 9.66"}, {"state": "AlF₃", "formula": "AlF₃", "bonded_neighbours_Å": {"Al1": "F4 1.63, F3 1.63, F2 1.63"}, "bader_charges_e": {"Al1": 2.6, "F4": -0.87}}, {"state": "the surface without its Al atom and 3 F, with its other metal atoms free to change sites", "formula": "Al₃₁F₉₃", "other_starts_relaxed_by_dft_lie_higher_by_eV": [0.0, 0.1], "bonded_neighbours_Å": {"F88": "Al30 1.76, Al21 1.79", "F85": "Al16 1.80, Al30 1.84", "Al30": "F113 1.63, F88 1.76, F73 1.78, F85 1.84, F83 1.87", "F100": "Al24 1.64", "Al27": "F111 1.62, F108 1.68, F109 1.72, F107 1.72"}, "gap_eV": {"r²SCAN+rVV10": 6.77, "HSE06-D3(BJ)": 8.18}, "dipole_e_Å": 0.13}, {"state": "(AlF₂I)₂", "formula": "Al₂I₂F₄", "bonded_neighbours_Å": {"Al1": "F2 1.63, F3 1.80, F7 1.80, I4 2.43", "Al5": "F6 1.63, F7 1.80, F3 1.80, I8 2.43"}, "bader_charges_e": {"Al1": 2.52, "Al5": 2.52, "F7": -0.91, "I8": -0.74}}, {"state": "SiI₄", "formula": "SiI₄", "bonded_neighbours_Å": {"Si1": "I5 2.44, I3 2.44, I2 2.44, I4 2.44"}, "bader_charges_e": {"Si1": 2.04, "I5": -0.51}}, {"state": "SiFI₃", "formula": "SiI₃F", "bonded_neighbours_Å": {"Si1": "F2 1.58, I5 2.42, I3 2.42, I4 2.42"}, "bader_charges_e": {"Si1": 2.5, "F2": -0.87, "I5": -0.54}}]}, "run_times": ["r²SCAN+rVV10 relaxation in our DFT code, with the learned potential PET-MAD choosing the steps, 11 runs (124 to 128 atoms): 43 to 311 s each on 16 vCPUs (AMD EPYC, Intel Xeon).", "r²SCAN+rVV10 single point in our DFT code, with a search for lower electronic states, 11 runs (124 to 128 atoms): 50 to 153 s each on 16 vCPUs (AMD EPYC, Intel Xeon).", "search for low forms with the learned potential PET-MAD and D3(BJ), 5 runs (124 to 128 atoms): 1,479 to 3,736 s each on 16 vCPUs (AMD EPYC, Intel Xeon).", "search for low forms with the learned potential PET-MAD and D3(BJ) (128 atoms): 2,065 s on 32 vCPUs (Intel Xeon).", "rev-vdW-DF2 single point in our DFT code, with a search for lower electronic states, 4 runs (124 to 128 atoms): 34 to 89 s each on 16 vCPUs (AMD EPYC, Intel Xeon, Intel Xeon Platinum 8488C).", "RPBE single point in our DFT code, with a search for lower electronic states, 4 runs (124 to 128 atoms): 24 to 78 s each on 16 vCPUs (AMD EPYC, Intel Xeon, Intel Xeon Platinum 8488C).", "HSE06-D3(BJ) single point in our DFT code, with a search for lower electronic states, 3 runs (124 to 128 atoms): 11 s each on one H200.", "ωB97M-V single point in our DFT code, with a search for lower electronic states, 3 runs (124 to 128 atoms): 23 to 42 s each on one H200.", "HSE06-D3(BJ) single point in our DFT code, with a search for lower electronic states (128 atoms): 325 s on 16 vCPUs (Intel Xeon 6975P-C).", "ωB97M-V single point in our DFT code, with a search for lower electronic states (128 atoms): 1,141 s on 16 vCPUs (AMD EPYC 9755).", "search for a molecule's low forms with the learned potential OrbMol-v2, 7 runs (2 to 7 atoms): 9 to 29 s each on 8 vCPUs (AMD EPYC).", "r²SCAN+rVV10 relaxation of a molecule in our DFT code, with the learned potential OrbMol-v2 choosing the steps, 7 runs (2 to 8 atoms): 12 to 20 s each on 16 vCPUs (AMD EPYC).", "r²SCAN+rVV10 single point of a molecule in our DFT code, with a search for lower electronic states, 6 runs (2 to 5 atoms): 29 to 56 s each on 8 vCPUs (AMD EPYC).", "rev-vdW-DF2 single point of a molecule in our DFT code, with a search for lower electronic states, 6 runs (2 to 5 atoms): 18 to 25 s each on 8 vCPUs (AMD EPYC).", "RPBE single point of a molecule in our DFT code, with a search for lower electronic states, 6 runs (2 to 5 atoms): 9 to 17 s each on 8 vCPUs (AMD EPYC).", "HSE06-D3(BJ) single point of a molecule in our DFT code, with a search for lower electronic states, 4 runs (2 to 4 atoms): 19 to 36 s each on 8 vCPUs (AMD EPYC).", "ωB97M-V single point of a molecule in our DFT code, with a search for lower electronic states, 4 runs (2 to 4 atoms): 63 to 90 s each on 8 vCPUs (AMD EPYC).", "r²SCAN+rVV10 single point of a molecule in our DFT code, with a search for lower electronic states (8 atoms): 30 s on 16 vCPUs (AMD EPYC).", "rev-vdW-DF2 single point of a molecule in our DFT code, with a search for lower electronic states (8 atoms): 18 s on 16 vCPUs (AMD EPYC).", "RPBE single point of a molecule in our DFT code, with a search for lower electronic states (8 atoms): 11 s on 16 vCPUs (AMD EPYC).", "HSE06-D3(BJ) single point of a molecule in our DFT code, with a search for lower electronic states, 3 runs (5 to 8 atoms): 11 to 17 s each on one H200.", "ωB97M-V single point of a molecule in our DFT code, with a search for lower electronic states, 3 runs (5 to 8 atoms): 16 to 20 s each on one H200.", "r²SCAN+rVV10 single point of the bulk crystal in our DFT code, with a search for lower electronic states (8 atoms): 4 s on 16 vCPUs (AMD EPYC).", "rev-vdW-DF2 single point of the bulk crystal in our DFT code, with a search for lower electronic states (8 atoms): 4 s on 16 vCPUs (AMD EPYC).", "RPBE single point of the bulk crystal in our DFT code, with a search for lower electronic states (8 atoms): 3 s on 16 vCPUs (AMD EPYC).", "HSE06-D3(BJ) single point of the bulk crystal in our DFT code, with a search for lower electronic states (8 atoms): 42 s on 16 vCPUs (AMD EPYC).", "ωB97M-V single point of the bulk crystal in our DFT code, with a search for lower electronic states (8 atoms): 23 s on one H200."]}